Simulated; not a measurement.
{"formula": "SbP5O14", "space_group": "Pnma", "property": "point defect", "of": {"defect": "S on O's site", "site": ["O", "8d", 0.0059, 0.6305, 0.156]}, "method": {"name": "r²SCAN supercell at one k-point, searched from several starting structures in PBEsol, corrected for its size, and set against HSE06's band edges", "program": "VASP 6.6.1, with our DFT code for the band edges and the permittivity, and pydefect 0.10.1 for the correction", "known_error": "This sort of defect wasn't checked systematically, but donors' levels deeper than 0.1 eV were 0.4 eV from measured ones on average, and anion vacancies' 0.6 eV, and localised holes were up to 0.8 eV too deep; formation energies were 0.5 eV off for Schottky and Frenkel pairs, nearly all in halides, and a like calculation of neutral oxygen vacancies was 0.8 eV off."}, "notes": ["The remaining notes are on the crystal's structure and ground state.", "The gap in r²SCAN is typically 20 to 30% too narrow, by our tests.", "With spin–orbit coupling a gap in r²SCAN is usually too narrow, so it needn't be nearer the real one than the gap without."], "caution": "Some of these results are doubtful; see the notes after them.", "structure": {"cell": {"a": 8.739, "b": 12.884, "c": 9.117}, "sites": [["Sb", "4c", 0.0207, 0.25, 0.083], ["P", "4c", 0.435, 0.25, 0.0056], ["P", "8d", 0.0029, 0.582, 0.2999], ["P", "8d", 0.248, 0.5652, 0.7721], ["O", "4c", 0.2768, 0.25, 0.9492], ["O", "4c", 0.4707, 0.25, 0.165], ["O", "8d", 0.0059, 0.6305, 0.156], ["O", "8d", 0.0296, 0.1536, 0.5641], ["O", "8d", 0.1248, 0.5026, 0.6755], ["O", "8d", 0.1511, 0.1161, 0.1617], ["O", "8d", 0.1559, 0.526, 0.3491], ["O", "8d", 0.1737, 0.6259, 0.8893]], "relaxed_in": "r²SCAN", "starting_structure": "a guess, made by putting other elements into another crystal's structure, and relaxing or resizing it with learned potentials"}, "values": {"host_band_gap_eV": 6.32, "stable_charges": [2, 1, 0], "further_charges_may_be_stable": true, "transition_levels": [{"charges": "+2/+1", "above_valence_band_eV": null, "below_conduction_band_eV": null}, {"charges": "+1/0", "above_valence_band_eV": 1.85, "below_conduction_band_eV": 4.48, "kind": "hole localised at the defect"}], "formation_energy_with_fermi_level_at_valence_band_top_eV": {"+2": -1.64, "+1": -1.24, "0": 0.61}, "formation_energy_with_fermi_level_in_mid_gap_eV": 0.61, "growth_for_these_energies": {"favours_the_defect": "most", "chemical_potentials_from_elements_at_0_K_eV": {"S": -0.25, "O": -2.89}, "in_equilibrium_with": ["solid P₂O₅ from the Materials Project", "solid SbPS₄ from the Materials Project"]}, "unpaired_electrons": {"+2": 0, "+1": 1, "0": 0}, "capture_of_a_carrier": {"charge_before": 1, "captures": "electron", "zero_phonon_line_eV": 4.48, "relaxation_energy_eV": 1.36, "mean_phonon_energy_meV": 82, "huang_rhys_factor": null, "classical_barrier_to_nonradiative_capture_eV": 1.78, "emission_peak_if_radiative_eV": 3.12, "emission_width_at_300_K_eV": 0.82}}, "ground_state": {"method": "r²SCAN", "program": "our DFT code", "energy_above_hull_meV_per_atom": 0, "magnetic_order": "none"}, "notes_on_the_results": {"notes": ["Charges from +2 to −2 were calculated, in a supercell of 80 atoms whose images lie 8.7 Å apart. There, at one mean-value k-point, away from Γ, VASP relaxed 19 defect structures with PBEsol, and then, with r²SCAN, the best at each charge that the defect held. A relaxation stops, often at its first step in the second functional, once it is predicted to gain under 4 meV more in the first or 8 meV in the second, and that gain is counted. One that runs out of steps may have up to 50 meV left. The size correction (after Kumagai and Oba) uses a static permittivity of 11 to 21 by axis. Of three sites it is on the one that is lowest at a charge of 0, by 0.57 and 0.62 eV in PBEsol. Its other charges were started only there, and on another site its levels may differ. Of the eight sites that O has, only three were calculated.", "Aligned by the mean electrostatic potential, HSE06's valence-band top lies 0.61 eV below r²SCAN's, and its conduction-band bottom 0.30 eV above r²SCAN's, whose gap is 5.41 eV with the supercell's settings. These values leave out spin–orbit coupling, which narrows the ground state's gap by 0.14 eV. Unless it is said below, a deep level stays put while those edges move, so its depth changes by that edge's shift.", "The level (+2/+1) isn't settled, since if the localised hole comes out too deep, it comes out too near the valence band. The crossing (+2/0) doesn't depend on that, and lies 1.12 eV above the valence-band top. At the level (+1/0) the hole is localised on a single S (one with 1 P and 1 Sb neighbours). Its energy is taken from the orbital that it empties, in the distorted cell with that orbital filled, since r²SCAN would spread it out, and moves with the valence-band top from r²SCAN to HSE06.", "At a charge of 0, it has 1 P at 1.87 Å, where O had 1 P at 1.45 Å, and lies 0.5 Å off the site. At a charge of +2, it has 1 P at 2.04 Å and 1 Sb at 2.60 Å, where O had 1 P at 1.45 Å and 1 Sb at 2.68 Å, and lies 0.8 Å off the site. At a charge of −2, it has 1 P at 2.02 Å and 1 Sb at 2.71 Å, where O had 1 P at 1.45 Å and 1 Sb at 2.68 Å, and lies 1.8 Å off the site. At a charge of +1 the defect has the localised hole. 80% of its orbital is on one S. The S's bond to P, of 1.87 Å, lengthens by 0.10 Å, and its bond to Sb, of 2.92 Å, lengthens by 0.08 Å. The S moves 0.46 Å relative to those neighbours.", "At a charge of +1 the defect can capture an electron from the conduction-band bottom, which frees 4.48 eV. The atoms then move, by 4.5 amu^½ Å in mass-weighted distance, and give 1.36 eV to phonons, so the emission peaks at 3.12 eV. Of that relaxation, 0.55 eV is the correction for the cell's size, mostly for the ions' polarisation beyond it. The motion and its forces are only those within the cell. By the forces that set off that motion, the phonons' mean energy is 82 meV, and so the Huang–Rhys factor is 17. That makes the band 0.79 eV wide at half its height in the cold, and 0.82 eV at 300 K. The two states' parabolas cross 1.8 eV up, which is the classical barrier to capture without light. Any error in HSE06's gap passes into these energies. Stiff modes rule the phonons' mean energy, and far softer ones the atoms' motion, so that Huang–Rhys factor can't be trusted. The electron is taken from its band's edge, though by this method it first traps itself in this crystal, by 1.72 eV, which would lower the zero-phonon line by as much. In our tests in GaN, this method's emission peaks were 0.15 to 0.9 eV too low.", "At a charge of −2, but for the move of the conduction-band bottom to HSE06's, electrons are bound hardly more deeply than in the perfect crystal, if at all, and may lie on the host. So that charge isn't counted. By this method a hole also traps itself in the perfect crystal, by 1.21 eV, so no more than the rest of its depth binds it to the defect. Whether a charge more negative than 0 is stable isn't known, since that turns on an energy that this method can't give.", "These numbers aren't settled, and are only for information. With the Fermi level at the valence-band top, the formation energy came out at 5.75 eV at a charge of −1 and 8.98 eV at −2. Counted from the valence-band top, the runs put the level (+2/+1) at 0.40 eV and the level (0/−2) at 4.19 eV.", "O₂ is taken as no richer than at 1000 K and 1 bar, and all else is at 0 K. With the Fermi level less than 1.24 eV above the valence-band top its energy is below zero, so it would form until it had pushed the Fermi level back.", "The charge +1 may not be stable, since its hole moves with a band edge that may lie far beyond HSE06's. An electron that might trap itself beside it wasn't sought. Only the nearest neighbours are listed, so longer bonds may be left out. HSE06 often makes so wide a gap too narrow, by a few tenths of an eV or, in the widest, by over 2 eV, so levels may lie further from one edge or both than is given, and one just inside the true gap may be missed. The edges' error also passes into the formation energies of charged states, and of those with a shallow or localised carrier.", "The remaining notes are on the crystal's structure and ground state.", "The ground state's band edges weren't searched for again with spin–orbit coupling, so its gap with that may be too wide."]}, "run_times": {"this_property": ["Our DFT code, r²SCAN single point (80 atoms, 12 k-points): 10 s on 16 vCPUs (AMD EPYC).", "Our DFT code, HSE06 single point with band energies (80 atoms, 4 k-points, bands at 2 k-points): 5.6 min on 32 vCPUs (Intel Xeon).", "Our DFT code, r²SCAN single point with band energies (80 atoms, 24 k-points, bands at 4 k-points): 55 s on 16 vCPUs (Intel Xeon).", "Our DFT code, r²SCAN DFPT Γ-point phonons, permittivity and Born charges with their ground state (80 atoms, 12 k-points, further k-points of its own for the field's response): 4.3 min on 16 vCPUs (AMD EPYC).", "pydefect, finite-size charge corrections, 25 runs: 2 to 8 s each on 4 vCPUs (AMD EPYC), summing to 88 s.", "Its runs, timed or not, include those on the perfect crystal, and any on an element, but not those behind its hull of competing phases."]}}